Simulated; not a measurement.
{"formula": "CuNb3O8", "space_group": "P2_1/c", "property": "the band gap in LAK, TASK, mTASK or HLE17, semilocal stand-ins for a hybrid", "method": {"name": "a meta-GGA made for gaps, starting from the crystal as relaxed in r²SCAN", "program": "VASP 6.6.1", "settings": {"functional": "HLE17"}, "run_in": "HLE17", "in_general": "Each meta-GGA is self-consistent on the ground state's structure and magnetic order, without spin–orbit coupling. Against measured gaps, our mean signed errors for s–p semiconductors and for insulators over 4.5 eV were: TASK +0.1 and −0.5 eV, mTASK +0.4 and +0.5, LAK −0.2 and −2.4, HLE17 −0.3 and −1.7, and r²SCAN −0.6 and −2.5. All were low for oxides with empty d shells, and TASK averaged −0.7 in oxides and fluorides. VASP gives the levels, and our own scripts find the band edges. Any check in GPAW calls Libxc through a wrapper of our own for LAK and HLE17, and makes some of its PAW files afresh.", "caveats": ["HLE17's authors scaled its exchange and correlation empirically, partly to match semiconductors' measured band gaps, and this crystal may have been among those used."]}, "values": {"band_gap_in_HLE17_in_eV": 0.84, "excess_of_the_least_direct_gap_over_the_band_gap_in_HLE17_in_eV": 0.07}, "structure": {"cell": {"a": 7.523, "b": 5.047, "c": 15.314, "beta": 107.35}, "sites": [["Cu", "4e", 0.2409, 0.244, 0.0801], ["Nb", "4e", 0.0164, 0.7448, 0.1645], ["Nb", "4e", 0.2478, 0.7494, 0.4242], ["Nb", "4e", 0.4911, 0.2378, 0.3324], ["O", "4e", 0.0032, 0.0692, 0.0987], ["O", "4e", 0.0849, 0.581, 0.7844], ["O", "4e", 0.1475, 0.0734, 0.4527], ["O", "4e", 0.2349, 0.6025, 0.1549], ["O", "4e", 0.2782, 0.0781, 0.8452], ["O", "4e", 0.3507, 0.6028, 0.5387], ["O", "4e", 0.416, 0.0724, 0.2182], ["O", "4e", 0.4585, 0.5737, 0.8995]], "relaxed_in": "r²SCAN", "starting_structure": "a calculated one from the Materials Project"}, "notes_on_the_results": {"notes": ["Band gap in HLE17, by VASP, on the structure that r²SCAN gave: 0.84 eV, indirect, from the zone-boundary point k = (0.5, 0.5, −0.5) to a point near k = (0, 0.29, 0). The least direct gap is 0.91 eV, at a point near k = (0, 0.37, 0). Here k is in the reciprocal axes of the conventional cell.", "Band gap in r²SCAN itself, by our DFT code in the ground state: 0.85 eV, indirect, from the zone-boundary point k = (0.5, 0.5, −0.5) to a point near k = (0, 0.26, 0)."]}, "run_times": {"this_calculation": ["VASP, HLE17 ground state and band-edge search (48 atoms, 36 k-points): 2.7 h on 16 vCPUs (Intel Xeon)."]}}